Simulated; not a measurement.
{"formula": "C16H15FO4", "space_group": "P-1", "property": "Bader charges", "method": {"name": "r²SCAN+rVV10, with Bader's analysis of the density", "program": "our DFT code", "known_error": "In our tests on over 100 crystals, our DFT code's and VASP's mean charges of an element differed by 0.01 e in the median, and by about 0.3 e at most, in perchlorates, where our DFT code's match a calculation with all the electrons."}, "notes": ["Sites are numbered by element in the order of the structure's list, and are given only where an element's atoms differ by 0.05 e or more.", "A Bader charge is not an oxidation state: in a salt it's usually smaller, and in an alloy it also counts how the atoms share the space.", "Our own script averages the atoms' charges, and gives any maximum of the density on a bond between two like atoms of a non-metal or metalloid to those atoms.", "The remaining notes are on the crystal's structure and ground state.", "In a crystal of molecules, the gap in r²SCAN+rVV10 was typically 35 to 45% narrower than by G₀W₀ in our tests."], "structure": {"cell": {"a": 5.535, "b": 10.033, "c": 11.699, "alpha": 101.52, "beta": 89.64, "gamma": 90.93}, "sites": [["C", "2i", 0.0061, 0.2643, 0.048], ["C", "2i", 0.0229, 0.7996, 0.3139], ["C", "2i", 0.0118, 0.1795, 0.1302], ["C", "2i", 0.0422, 0.6461, 0.2717], ["C", "2i", 0.0345, 0.4301, 0.6331], ["C", "2i", 0.1737, 0.9241, 0.8734], ["C", "2i", 0.1833, 0.3632, 0.0477], ["C", "2i", 0.2059, 0.1931, 0.2087], ["C", "2i", 0.2119, 0.9286, 0.6601], ["C", "2i", 0.2296, 0.1611, 0.6419], ["C", "2i", 0.2494, 0.9842, 0.7851], ["C", "2i", 0.2901, 0.3915, 0.5906], ["C", "2i", 0.3134, 0.2378, 0.5499], ["C", "2i", 0.3697, 0.373, 0.1273], ["C", "2i", 0.3865, 0.2897, 0.2081], ["C", "2i", 0.4075, 0.1062, 0.8131], ["H", "2i", 0.075, 0.8532, 0.2446], ["H", "2i", 0.0907, 0.5963, 0.4404], ["H", "2i", 0.0247, 0.5401, 0.6653], ["H", "2i", 0.0728, 0.3865, 0.8048], ["H", "2i", 0.1411, 0.7473, 0.0142], ["H", "2i", 0.1445, 0.8341, 0.3875], ["H", "2i", 0.1828, 0.4306, 0.9863], ["H", "2i", 0.2282, 0.6237, 0.2437], ["H", "2i", 0.219, 0.1242, 0.2688], ["H", "2i", 0.1969, 0.2033, 0.4744], ["H", "2i", 0.2577, 0.9618, 0.9578], ["H", "2i", 0.339, 0.4403, 0.518], ["H", "2i", 0.4196, 0.4279, 0.6606], ["H", "2i", 0.4988, 0.2095, 0.525], ["H", "2i", 0.5392, 0.2993, 0.2669], ["O", "2i", 0.1865, 0.8088, 0.6173], ["O", "2i", 0.2365, 0.0185, 0.5889], ["O", "2i", 0.4054, 0.1886, 0.735], ["O", "2i", 0.4616, 0.8658, 0.1026], ["F", "2i", 0.4551, 0.533, 0.8747]], "relaxed_in": "r²SCAN+rVV10", "starting_structure": "a measured one from the Crystallography Open Database"}, "values": {"mean_charges_e": {"C": 0.29, "H": 0.05, "O": -1.18, "F": -0.69}, "charges_of_unlike_sites_e": {"C1": -0.03, "C2": 0.01, "C3": 0.02, "C4": 0.03, "C5": 0.02, "C6": -0.01, "C7": 0.03, "C8": 0.0, "C9": 1.61, "C10": 0.87, "C11": -0.04, "C12": 0.03, "C13": 0.02, "C14": 0.48, "C15": 0.01, "C16": 1.63, "H1": 0.02, "H2": 0.01, "H3": 0.01, "H4": 0.0, "H5": 0.12, "H6": 0.05, "H7": 0.09, "H8": 0.02, "H9": 0.05, "H10": 0.04, "H11": 0.14, "H12": 0.01, "H13": 0.01, "H14": 0.05, "H15": 0.12, "O1": -1.22, "O2": -1.13, "O3": -1.13, "O4": -1.23}, "mean_basin_volumes_Å3": {"C": 8.8, "H": 6.4, "O": 15.8, "F": 15.6}}, "ground_state": {"method": "r²SCAN+rVV10", "program": "our DFT code", "energy_above_hull_meV_per_atom": 205, "magnetic_order": "none"}, "notes_on_the_results": {"notes": ["The remaining notes are on the crystal's structure and ground state.", "Its volume ends 7% smaller than in the measured structure from which it began. The calculation leaves out thermal and zero-point expansion."]}, "run_times": {"this_property": ["Our DFT code, r²SCAN+rVV10 single point with Bader charges (72 atoms, 72 k-points): 95 s on 16 vCPUs (Intel Xeon)."]}}